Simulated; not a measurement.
{"formula": "C14H18Ag2I4N2", "space_group": "P-1", "property": "core-level shift in X-ray photoemission", "of": {"line": "Ag 3d", "reference": "silver, in space group 225"}, "method": {"name": "r²SCAN without spin–orbit coupling, with a core electron taken out of one atom in a supercell of 80 atoms, and the valence electrons relaxed (ΔSCF). Our own script subtracts the reference crystal's result", "program": "VASP 6.6.1, with our DFT code and pydefect 0.10.1 for a charged supercell's images", "known_error": "Our only tests on halides were five lines of Cl, Br and I, whose shifts lay from 0.3 eV below rough measured ones to 1.7 above them, and in oxides with a gap most shifts were about 1 eV too high."}, "notes": ["The hole leaves the supercell charged. The screening part includes a correction of +0.54 eV for its periodic images, with the electrons' permittivity of 3.2 to 3.8 that our DFT code gives in r²SCAN.", "Counted from the valence band's top, as the known error's measurements of such crystals are too, a shift tells as much of that top as of the atom's charge. Counted from the Fermi level, as most spectra are, the line would lie higher by up to that top's real distance from the conduction band. The top is r²SCAN's, whose error differs between kinds of state, so a small shift between two crystals with unlike tops may be the functional's.", "If the valence band's top is mainly of the p states of I, spin–orbit coupling would raise it, and the shift with it, by tenths of an eV.", "A positive shift is a higher binding energy than the reference's. The initial-state part is from the level's depth in the ground state, and the screening part is positive where the hole is screened less well than in the reference. Satellites, vibrations and surfaces are left out.", "The level's depth is from the crystal's own cell, and the screening part from two runs of the supercell with the same settings, with the hole and without. There the hole's atom is a species of its own, and the others may have softer PAW files.", "The reference was calculated at its measured structure.", "The remaining notes are on the crystal's structure and ground state.", "r²SCAN+rVV10 puts Cu's and Ag's filled d levels too high, so such a compound's gap is typically 0.6 to 1.1 eV too narrow, and can close.", "With spin–orbit coupling a gap in r²SCAN+rVV10 is usually too narrow, so it needn't be nearer the real one than the gap without."], "structure": {"cell": {"a": 7.229, "b": 8.255, "c": 9.219, "alpha": 90.7, "beta": 92.15, "gamma": 107.62}, "sites": [["Ag", "2i", 0.2429, 0.0056, 0.0051], ["C", "2i", 0.1106, 0.3398, 0.2548], ["C", "2i", 0.1227, 0.3616, 0.4051], ["C", "2i", 0.2257, 0.4662, 0.1705], ["C", "2i", 0.2517, 0.5061, 0.4677], ["C", "2i", 0.3534, 0.6083, 0.2378], ["C", "2i", 0.4219, 0.9231, 0.4672], ["C", "2i", 0.4933, 0.2225, 0.5478], ["N", "2i", 0.3664, 0.6248, 0.3838], ["H", "2i", 0.0136, 0.2248, 0.2041], ["H", "2i", 0.0369, 0.2661, 0.4755], ["H", "2i", 0.2198, 0.4548, 0.0532], ["H", "2i", 0.2703, 0.5313, 0.5841], ["H", "2i", 0.2991, 0.8869, 0.5387], ["H", "2i", 0.3693, 0.9531, 0.3612], ["H", "2i", 0.3667, 0.1879, 0.6151], ["H", "2i", 0.4497, 0.7101, 0.1786], ["H", "2i", 0.451, 0.2578, 0.4408], ["I", "2i", 0.0525, 0.1764, 0.8066], ["I", "2i", 0.4096, 0.7737, 0.8593]], "relaxed_in": "r²SCAN+rVV10", "starting_structure": "a measured one from the Crystallography Open Database"}, "values": {"binding_energy_from_the_valence_band_top_eV": 367.22, "binding_energy_shift_eV": -1.08, "initial_state_part_eV": -2.51, "screening_part_eV": 1.44, "counted_from": "the valence band's top", "reference_counted_from": "the Fermi level"}, "ground_state": {"method": "r²SCAN+rVV10", "program": "our DFT code", "energy_above_hull_meV_per_atom": 146, "magnetic_order": "none"}, "run_times": {"this_property": ["Our DFT code, r²SCAN DFPT permittivity and Born charges with their ground state (40 atoms, 48 k-points, further k-points of its own for the field's response): 27 s on 16 vCPUs (AMD EPYC).", "pydefect, image-charge correction: 2 s on 4 vCPUs (AMD EPYC).", "Its runs, timed or not, include those on its reference."]}}